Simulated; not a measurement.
{"formula": "Zr5NiSb9", "space_group": "P4/n", "property": "electric field gradients and quadrupole couplings", "method": {"name": "r²SCAN", "program": "our DFT code", "known_error": "In our tests on 74 crystals, 83 quadrupole couplings of various elements lay typically 10% from the measured ones, and within 25% four times in five, though small ones can be far off."}, "notes": ["The gradients are for atoms at rest. Vzz is the tensor's principal value of largest size. A coupling is the size of eQVzz/h, for the isotope's tabulated quadrupole moment Q (Stone, IAEA, INDC(NDS)-0833, 2021). A site's number counts its element's sites in the structure's order.", "Spin–orbit coupling is left out, which can move the gradients at and beside Sb. In our tests it moved some heavy elements' by next to nothing, and Bi's in Bi₂Se₃ by over half.", "The gradient at Ni is less sure than the known error says. In our repeats of gradients over 0.3 × 10²¹ V/m² that passed our other checks, our DFT code's and VASP's sizes differed by over a quarter at 17 of 48 sites of Ni and 12 of 44 of Ir, against 4% of all others."], "caution": "Some of these results are doubtful; see the notes after them.", "structure": {"origin_choice": 2, "cell": {"a": 8.866, "c": 8.813}, "sites": [["Zr", "2c", 0.25, 0.25, 0.2561], ["Zr", "8g", 0.047, 0.6471, 0.266], ["Ni", "2a", 0.25, 0.75, 0], ["Sb", "2c", 0.25, 0.25, 0.6092], ["Sb", "8g", 0.023, 0.165, 0.0008], ["Sb", "8g", 0.0511, 0.6515, 0.6166]], "relaxed_in": "r²SCAN", "starting_structure": "a calculated one from the Materials Project"}, "values": {"sites": {"Zr1": {"Vzz_1e21_V_per_m2": -0.63, "asymmetry": 0.0, "isotope": "91Zr", "quadrupole_coupling_size_MHz": 2.69, "highest_NQR_line_MHz": 0.808}, "Zr2": {"Vzz_1e21_V_per_m2": 1.78, "asymmetry": 0.88, "isotope": "91Zr", "quadrupole_coupling_size_MHz": 7.57, "highest_NQR_line_MHz": 2.04}, "Ni": {"Vzz_1e21_V_per_m2": -3.54, "asymmetry": 0.0, "isotope": "61Ni", "quadrupole_coupling_size_MHz": 13.9, "highest_NQR_line_MHz": 6.93}, "Sb1": {"Vzz_1e21_V_per_m2": 4.07, "asymmetry": 0.0, "Vzz_axis": "along c (towards a neighbouring Zr)", "isotope": "121Sb", "quadrupole_coupling_size_MHz": 53.5, "highest_NQR_line_MHz": 16.0}, "Sb2": {"Vzz_1e21_V_per_m2": -26.3, "asymmetry": 0.68, "Vzz_axis": "at 88° to its shortest bond (to Ni)", "isotope": "121Sb", "quadrupole_coupling_size_MHz": 345, "highest_NQR_line_MHz": 96.2}, "Sb3": {"Vzz_1e21_V_per_m2": -5.14, "asymmetry": 0.87, "Vzz_axis": "at 13° to its shortest bond (to Zr)", "isotope": "121Sb", "quadrupole_coupling_size_MHz": 67.4, "highest_NQR_line_MHz": 18.2}}}, "ground_state": {"method": "r²SCAN", "program": "our DFT code", "energy_above_hull_meV_per_atom": 28, "magnetic_order": "none"}, "notes_on_the_results": {"notes": ["By Löwdin's projections, Sb1's p orbital along the axis of Vzz holds 1.19 electrons, and the two across it 1.20 each on average; Sb2's p orbital along the axis of Vzz holds 1.34 electrons, and the two across it 1.07 each on average; Sb3's p orbital along the axis of Vzz holds 1.21 electrons, and the two across it 1.18 each on average. These counts move charge from anions to cations, so they compare only between sites with like neighbours, and to about 0.03 electron. In our tests such counts followed large changes of a gradient, but not always those of about 10%.", "At Zr1, Zr2 and Ni, a coarser mesh of k-points may change the gradient by up to a quarter, or by 0.04 × 10²¹ V/m² where it is small.", "Where the asymmetry is near 1, Vzz's sign and axis say little."]}, "run_times": {"this_property": ["Our DFT code, r²SCAN single point with electric field gradients, 2 runs (30 atoms): 38 s (96 k-points) and 46 s (128 k-points) on 16 vCPUs (AMD EPYC).", "Our DFT code, r²SCAN single point (30 atoms, 128 k-points): 68 s on 16 vCPUs (AMD EPYC).", "Together these used 41 vCPU-minutes."]}}